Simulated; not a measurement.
{"formula": "Ba2SrCa", "space_group": "P2/m", "property": "electric field gradients and quadrupole couplings", "method": {"name": "r²SCAN", "program": "dft", "known_error": "In our tests on 74 crystals, none a known magnet or with a U, 83 quadrupole couplings lay typically 10% from the measured ones, but small ones can be far off, and in four salts with nearly degenerate d orbitals Fe's Mössbauer splittings were mostly 1.6 to 3 times too large."}, "notes": ["The gradients are for atoms at rest. Vzz is the tensor's principal value of largest size. A coupling is the size of eQVzz/h, for the isotope's tabulated quadrupole moment Q (Stone, IAEA, INDC(NDS)-0833, 2021)."], "caution": "Some of these results are doubtful; see the notes after them.", "structure": {"cell": {"a": 4.241, "b": 6.476, "c": 8.804, "beta": 108.11}, "sites": [["Ba", "2m", 0.2354, 0, 0.7437], ["Sr", "1b", 0, 0.5, 0], ["Ca", "1h", 0.5, 0.5, 0.5]], "relaxed_in": "r²SCAN", "starting_structure": "a calculated one from the Alexandria database"}, "values": {"sites": {"Ba": {"Vzz_1e21_V_per_m2": 2.23, "asymmetry": 0.76, "isotope": "137Ba", "quadrupole_coupling_size_MHz": 12.7, "highest_NQR_line_MHz": 6.94}, "Sr": {"Vzz_1e21_V_per_m2": -2.65, "asymmetry": 0.36, "isotope": "87Sr", "quadrupole_coupling_size_MHz": 19.5, "highest_NQR_line_MHz": 3.22}, "Ca": {"Vzz_1e21_V_per_m2": -0.68, "asymmetry": 0.7, "isotope": "43Ca", "quadrupole_coupling_size_MHz": 0.674, "highest_NQR_line_MHz": 0.137}}}, "ground_state": {"method": "r²SCAN", "program": "dft", "energy_above_hull_meV_per_atom": 26, "magnetic_order": "antiferromagnetic"}, "notes_on_the_results": {"notes": ["The run for the nuclei lost most of the crystal's weak moments, so its values aren't those of the magnetic state.", "At Sr and Ca, a coarser mesh of k-points may change the gradient by up to a quarter, or by 0.04 × 10²¹ V/m² where it is small.", "The remaining notes are on the crystal's structure and ground state.", "Only some starts reach its moments, and DFT often gives such a metal moments that the real one lacks, so this one's may not be real."]}, "run_times": {"this_property": ["r²SCAN single point with electric field gradients, 2 runs (8 atoms, spin-polarised): 3.1 min (448 k-points) and 6.4 min (950 k-points) on 16 vCPUs (Intel Xeon)."]}}